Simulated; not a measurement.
{"material": "amorphous Hf₇₇Ti₂₃ oxide", "family": "amorphous high-κ oxides", "design": {"base": "Hf", "second": "Ti", "second_percent": 23, "third": null, "third_percent": 0, "fourth": null, "fourth_percent": 0, "nitrogen": 0}, "nominal_atomic_percent": {"Hf": 25.67, "O": 66.67, "Ti": 7.67}, "method": "One cell of this glass, which learned potentials quenched from the melt and DFT then relaxed. One cell's values scatter about the glass's. Springs kept the hot anions from pairing. So fast a quench leaves more disorder than a real glass has, and the composition may really crystallise or unmix. VASP then calculated the cells in r²SCAN+rVV10 at one k-point, without spin. A cell counts as relaxed if no force is over 0.15 eV/Å. A learned potential proposes how the ions follow a strain or a field, and directions in which it slides are pinned. That can leave one cell's modulus a fifth too high. The moduli are Voigt's averages, an upper bound. Neighbours are counted within 1.32 times the cation's usual distance to its three nearest anions, and their means are over the cations. The mean bond length averages each kind of bond's median. The formation energy is from the elements' crystals and molecules, whose runs had their own cutoff and k-meshes, with no correction. The electrons' responses are plain r²SCAN's. The spectrum is of independent electrons on a finer mesh, with the empty bands raised by HSE06's shift. Tauc's line is fitted where α is 30,000 to 200,000 per cm, and no gap is given where it ends well below the cells' lowest transitions. The index is at 633 nm, from ε∞ in a finite field, with that spectrum's dispersion.", "check_against_measurements": {"summary": "Against measurements on dense films and bulk glasses of oxides and oxynitrides, this method's mean error, and its root-mean-square error in a change, were: density 1% low and 5% (45 cases); Young's modulus 18% low and 21% (29 cases); index 1% high and 3% (34 cases); dielectric constant κ 3% low and 37% (76 cases); Tauc gap 13% low and 23% (31 cases, and 1 with no value). Over amorphous materials of all sorts, they were 1% high and 2% for 50 bond lengths, and 1% high and 13% for 53 coordination numbers. No formation energy or thermal conductivity was compared.", "properties": {"density": {"bar": "met", "least_change_taken_as_resolved": "12%"}, "Young's modulus": {"bar": "missed, with an error in a change of 21% (23% among films), against a bar of 11% and 64% for predicting no change", "least_change_taken_as_resolved": "26%"}, "refractive index": {"bar": "missed, with an error in a change of 4.1% among films, against a bar of 3.5% and 19% for predicting no change", "least_change_taken_as_resolved": "7%"}, "dielectric constant κ": {"bar": "missed, with an error in a change of 37% (45% among films), against a bar of 15% and 90% for predicting no change", "least_change_taken_as_resolved": "57%"}, "Tauc gap": {"bar": "missed, with an error in a change of 23%, against a bar of 9% and 39% for predicting no change", "least_change_taken_as_resolved": "26%"}, "mean bond length": {"bar": "missed, with an error in a change of 2.7% among films, against a bar of 2% and 22% for predicting no change", "least_change_taken_as_resolved": "4%"}, "mean coordination number": {"bar": "missed, with an error in a change of 13% (15% among films), against a bar of 10% and 69% for predicting no change", "least_change_taken_as_resolved": "17%"}}}, "atoms_in_the_cell": {"Hf": 26, "O": 68, "Ti": 8}, "density_g_per_cm3": 8.33, "youngs_modulus_gpa": 143.163, "mean_coordination": 6.235, "mean_bond_length_angstrom": 2.074, "formation_energy_ev_per_atom": -3.62, "bulk_modulus_gpa": 101.996, "shear_modulus_gpa": 56.539, "failures": [], "structure_from_the_learned_potential": {"cubic_cell_side_angstrom": 10.715, "positions_angstrom": {"Hf": [[1.315, 4.459, 10.056], [10.022, 9.626, 1.635], [6.573, 0.139, 5.441], [6.299, 4.773, 9.329], [4.033, 2.849, 0.138], [9.327, 4.589, 8.277], [3.459, 4.093, 7.321], [2.339, 0.39, 6.693], [6.74, 5.914, 5.727], [8.944, 8.456, 4.458], [0.724, 6.983, 1.791], [6.099, 5.66, 1.972], [3.383, 6.955, 9.896], [0.423, 3.054, 6.32], [9.075, 3.951, 0.787], [1.186, 7.356, 6.732], [3.79, 10.134, 0.081], [3.506, 1.199, 3.179], [1.184, 1.366, 10.618], [9.274, 4.649, 3.976], [7.085, 0.392, 0.184], [5.714, 9.096, 2.651], [0.998, 9.123, 9.372], [3.738, 6.195, 4.798], [9.34, 0.466, 7.98], [1.843, 4.244, 3.057]], "O": [[0.521, 4.328, 4.594], [6.377, 0.378, 2.211], [8.012, 3.769, 9.693], [10.409, 8.12, 5.644], [9.672, 7.891, 2.679], [4.342, 8.774, 9.036], [5.65, 5.859, 3.925], [2.543, 8.611, 0.144], [7.491, 0.69, 8.952], [10.504, 0.201, 9.755], [2.439, 7.851, 5.218], [0.021, 8.287, 0.268], [2.426, 10.589, 4.693], [7.398, 4.04, 4.964], [5.85, 10.039, 7.163], [9.845, 2.094, 5.016], [10.394, 5.222, 2.179], [5.721, 9.417, 0.487], [3.153, 5.041, 9.13], [1.696, 9.32, 7.3], [1.682, 7.294, 8.705], [7.452, 1.652, 4.251], [5.372, 4.339, 0.457], [5.135, 7.301, 6.291], [10.065, 5.224, 10.133], [1.637, 2.095, 3.45], [9.396, 4.324, 6.136], [4.991, 4.8, 6.346], [6.796, 7.577, 1.929], [3.795, 10.042, 2.328], [7.695, 2.147, 1.014], [5.141, 1.066, 10.18], [5.357, 6.57, 9.07], [7.219, 8.225, 8.955], [4.882, 0.692, 4.503], [7.67, 4.413, 2.336], [0.649, 4.094, 8.069], [2.417, 2.672, 9.557], [1.847, 6.125, 0.365], [9.66, 10.408, 3.54], [3.014, 1.172, 0.994], [0.38, 0.649, 1.643], [4.737, 6.911, 0.762], [2.424, 2.641, 6.338], [1.303, 8.812, 2.618], [8.467, 0.027, 6.262], [5.083, 3.199, 8.739], [9.672, 2.837, 2.604], [8.353, 9.755, 0.675], [3.434, 4.293, 4.1], [9.172, 2.509, 7.599], [10.006, 6.482, 7.687], [4.89, 2.519, 2.298], [6.566, 1.951, 6.709], [4.032, 0.985, 7.589], [9.826, 9.11, 8.213], [2.133, 6.276, 3.131], [6.991, 9.296, 4.196], [8.389, 6.392, 4.402], [0.512, 1.069, 7.099], [7.27, 6.03, 0.083], [2.299, 10.714, 9.484], [7.686, 7.827, 6.323], [2.452, 5.658, 6.443], [2.442, 3.747, 1.127], [4.307, 8.0, 3.619], [7.479, 5.478, 7.715], [10.691, 2.939, 0.038]], "Ti": [[2.656, 8.953, 3.759], [8.17, 2.634, 5.865], [6.708, 2.108, 2.629], [10.521, 1.425, 3.334], [5.636, 1.335, 8.199], [6.337, 7.607, 10.588], [8.712, 7.747, 7.802], [5.609, 8.321, 7.752]]}}, "structure_relaxed_by_dft": {"cubic_cell_side_angstrom": 10.681, "positions_angstrom": {"Hf": [[1.312, 4.504, 10.004], [9.995, 9.584, 1.661], [6.571, 0.109, 5.451], [6.29, 4.781, 9.315], [4.026, 2.876, 0.149], [9.251, 4.529, 8.264], [3.442, 4.013, 7.335], [2.343, 0.375, 6.853], [6.617, 5.826, 5.682], [8.829, 8.5, 4.479], [0.801, 7.003, 1.808], [6.125, 5.712, 1.923], [3.436, 6.962, 9.872], [0.423, 3.044, 6.296], [9.055, 3.965, 0.807], [1.134, 7.245, 6.76], [3.821, 10.122, 10.68], [3.457, 1.2, 3.149], [1.186, 1.403, 10.547], [9.234, 4.761, 3.94], [7.086, 0.482, 0.236], [5.655, 8.988, 2.585], [1.011, 9.089, 9.338], [3.632, 6.09, 4.741], [9.317, 0.423, 7.934], [1.747, 4.188, 3.009]], "O": [[0.502, 4.342, 4.605], [6.4, 0.25, 2.235], [7.972, 3.714, 9.717], [10.107, 8.038, 5.894], [9.713, 7.868, 2.776], [4.364, 8.755, 9.002], [5.564, 5.821, 3.853], [2.536, 8.64, 0.111], [7.488, 0.701, 8.94], [10.488, 0.248, 9.674], [2.247, 7.745, 5.157], [0.052, 8.278, 0.305], [2.654, 10.575, 4.818], [7.369, 4.007, 4.787], [5.765, 9.97, 7.095], [9.835, 2.018, 5.052], [10.486, 5.23, 2.182], [5.751, 9.449, 0.435], [3.199, 5.044, 9.117], [1.66, 9.21, 7.253], [1.669, 7.219, 8.7], [7.583, 1.537, 4.29], [5.335, 4.392, 0.479], [4.964, 7.189, 6.262], [10.018, 5.218, 10.111], [1.579, 2.041, 3.456], [9.332, 4.317, 6.092], [4.925, 4.681, 6.261], [6.888, 7.6, 1.87], [3.82, 10.038, 2.319], [7.548, 2.206, 1.228], [5.149, 1.111, 10.148], [5.388, 6.585, 9.005], [7.276, 8.225, 8.856], [5.091, 0.997, 4.309], [7.821, 4.712, 2.287], [0.62, 4.102, 8.038], [2.424, 2.697, 9.467], [1.902, 6.134, 0.376], [9.6, 10.359, 3.561], [2.957, 1.143, 0.94], [0.303, 0.676, 1.609], [4.782, 7.026, 0.77], [2.395, 2.576, 6.355], [1.352, 8.851, 2.639], [8.441, 10.318, 6.27], [5.098, 3.21, 8.713], [9.679, 2.905, 2.624], [8.368, 9.787, 0.636], [3.354, 4.179, 4.063], [9.149, 2.485, 7.546], [9.893, 6.438, 7.744], [4.782, 2.462, 2.175], [6.655, 1.891, 6.682], [4.105, 1.077, 7.532], [9.851, 9.092, 8.289], [2.192, 6.21, 3.101], [6.881, 9.225, 4.181], [8.307, 6.441, 4.451], [0.486, 1.032, 7.095], [7.275, 6.055, 0.004], [2.325, 0.034, 9.293], [7.381, 7.709, 6.364], [2.407, 5.572, 6.443], [2.386, 3.71, 1.09], [4.258, 7.979, 3.67], [7.361, 5.213, 7.606], [10.668, 2.956, 0.033]], "Ti": [[2.67, 8.943, 3.839], [8.162, 2.684, 5.799], [6.503, 1.917, 2.833], [10.432, 1.429, 3.321], [5.679, 1.392, 8.204], [6.444, 7.675, 10.468], [8.785, 7.829, 7.574], [5.636, 8.219, 7.629]]}}, "run_times": ["melt and quench on the learned potential PET-MAD-S 1.6 (with VASP's single points, to correct its pressure), 5 runs (99 to 102 atoms): 3,957 to 6,307 s each on 4 vCPUs (AMD EPYC, Intel Xeon).", "r²SCAN+rVV10 relaxation in VASP, 6 runs (99 to 102 atoms): 513 to 1,749 s each on 16 vCPUs (AMD EPYC, Intel Xeon).", "r²SCAN response to a field in VASP, 4 runs (99 to 102 atoms): 1,125 to 2,092 s each on 16 vCPUs (AMD EPYC, Intel Xeon).", "r²SCAN+rVV10 force constants in VASP, 4 runs (99 to 102 atoms): 875 to 1,126 s each on 16 vCPUs (AMD EPYC).", "r²SCAN+rVV10 elastic constants in VASP, 6 runs (99 to 102 atoms): 1,048 to 4,682 s each on 16 vCPUs (AMD EPYC, Intel Xeon).", "HSE06 levels in VASP, 4 runs (99 to 102 atoms): 263 to 376 s each on 16 vCPUs (AMD EPYC).", "r²SCAN optical spectrum in VASP, 4 runs (99 to 102 atoms): 573 to 692 s each on 16 vCPUs (AMD EPYC, Intel Xeon).", "melt and quench on the learned potential PET-MAD-S 1.6 (102 atoms): 8,652 s on 4 vCPUs (AMD EPYC)."]}